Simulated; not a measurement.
{"formula": "Sn2(SO4)3", "space_group": "R-3", "property": "lattice thermal conductivity", "of": {"temperature_K": 600}, "method": {"name": "the phonons' Boltzmann equation with three-phonon, four-phonon and isotope scattering, and wave-like tunnelling between branches, on forces from r²SCAN+rVV10", "program": "The DFT code, phono3py 4.13 and FourPhonon 1.3, with our own scripts for the force constants", "known_error": "In our tests near 300 K, some in PBEsol, crystals that were too anharmonic for this method or had imaginary modes came out at 0.3 to 4 times the measured value."}, "notes": ["The crystal is taken as perfectly ordered, and any mixing of its elements on one kind of site, as in a solid solution, would usually lower the conductivity, and greatly if their masses differ widely.", "An element's sites are numbered in the order in which the structure lists them.", "Wavevectors q are in the reciprocal axes of the conventional cell.", "The values leave out spin–orbit coupling.", "The remaining notes are on the crystal's structure and ground state.", "The gap in r²SCAN+rVV10 is typically 20 to 30% too narrow, by our tests."], "caution": "Some of these results are doubtful; see the notes after them.", "values": {"conductivity_W_per_m_K": null}, "structure": {"cell": {"a": 8.518, "c": 21.757}, "sites": [["Sn", "6c", 0, 0, 0.1389], ["Sn", "6c", 0, 0, 0.3358], ["S", "18f", 0.008, 0.3286, 0.2504], ["O", "18f", 0.0215, 0.3081, 0.1852], ["O", "18f", 0.0729, 0.8462, 0.0674], ["O", "18f", 0.0754, 0.8558, 0.7191], ["O", "18f", 0.0865, 0.8612, 0.389]], "relaxed_in": "r²SCAN+rVV10", "starting_structure": "a calculated one from the Alexandria database"}, "ground_state": {"method": "r²SCAN+rVV10", "program": "dft", "energy_above_hull_meV_per_atom": 24, "magnetic_order": "none"}, "notes_on_the_results": {"notes": ["The conductivity isn't settled, since the calculation gives its phonons a mean width of 9.9% of their frequencies, which is too wide for the method, whose limit is 8%. That width may be the method's error, since the crystal has stiff bonds, with phonons up to 1297 cm⁻¹, and where such bonds swing, as in a molecular ion, this method can overstate four-phonon scattering. Without four-phonon scattering, whose calculated rates are unsure once they are so high, the mean width would be 4.3%. The fitted force constants give no imaginary phonon.", "Much of the heat would pass by tunnelling between modes, which this method overestimates in a crystal of weakly bound layers, chains or molecules. The solution itself came to 0.98 W/(m K), as a mean over directions. That and the figures below may be far off, and count as no values. In our tests, crystals that were too anharmonic mostly came out at 0.4 to 0.9 times their measured conductivities, but CuI at 4 times. The force constants were fitted to the forces in 48 randomly displaced supercells, with Born charges found by perturbation theory with r²SCAN.", "By direction, the solution came to 1.06 W/(m K) in the plane of a and b, and 0.82 along c. The lowest isn't settled, since much of it is tunnelling between modes, which this method overestimates across weakly bound layers or chains.", "The heat capacity is 2.64 MJ/(m³ K). In displacements as large as classical thermal motion's, the cubic forces are 19% of the harmonic ones. The strongest bonds set that figure, which says little of a loosely held atom. Over all the modes, most of which carry little heat, the phonons' widths are on average 9.9% of their frequencies, and would be 4.3% without four-phonon scattering. Four-phonon collisions make 36% of the scattering of those that carry the heat.", "Half of the heat is carried by phonons below 39 cm⁻¹, and nine tenths below 158, in a spectrum that reaches 1297 and whose widest gap runs from 663 to 940. Half is carried by free paths of over 10 nm, in modes that hold 0.30% of the heat capacity. Half is carried by phonons that are faster than 2.5 km/s, and half by those that live longer than 3.0 ps. These medians follow whichever modes still carry the heat, so more scattering can raise them.", "By frequency, in steps of 50 cm⁻¹ from zero, the shares of the heat are 71, 16, 3, 1, 1, 1 and 1%, with 5% above 350. By branch, counted from the lowest at each wavevector, the first 6 carry 19, 30, 28, 1, 1 and 2%, and the other 96 together 19%.", "These are the 8 modes with the largest shares of the heat on this mesh of 225 wavevectors, each with its number of equivalent wavevectors, its frequency, speed and lifetime, and their joint share: branch 3 at q = (1/5, 0, 0), ×6, 39 cm⁻¹, 4.1 km/s, 4.7 ps, 10.4%; branch 2 at q = (1/5, 0, 0), ×6, 26 cm⁻¹, 2.8 km/s, 7.0 ps, 7.4%; branch 3 at q = (1/5, 0, 1/3), ×6, 45 cm⁻¹, 3.9 km/s, 3.0 ps, 5.0%; branch 3 at q = (0, 1/5, 1/3), ×6, 43 cm⁻¹, 3.8 km/s, 3.0 ps, 4.7%; branch 2 at q = (0, 1/5, 1/3), ×6, 29 cm⁻¹, 2.7 km/s, 6.1 ps, 4.7%; branch 1 at q = (1/5, 0, 1/3), ×6, 22 cm⁻¹, 2.9 km/s, 4.5 ps, 3.9%; branch 2 at q = (1/5, 0, 1/3), ×6, 29 cm⁻¹, 2.6 km/s, 5.0 ps, 3.8%; branch 1 at q = (1/5, 0, 0), ×6, 24 cm⁻¹, 2.5 km/s, 4.4 ps, 3.6%. The modes nearest Γ also stand for the longer waves that the mesh misses, so their shares, and those of the lowest frequencies, depend on the mesh. The four-phonon rates are sampled at random, so the lifetime and share of a mode that is scattered mostly that way can be far off.", "It would be 28% higher without four-phonon scattering, the same with one isotope of each element, and the same by relaxation times. Tunnelling between modes gives 61% of it, or 0.60 W/(m K), which is left out of the shares of the heat above. Our own correction for the longest sound waves, which phono3py's mesh samples poorly, gives 8% of the conductivity. In grains of 100 nm, whose walls scatter every phonon, it is 0.93 W/(m K), or 95% as much. That includes 0.60 W/(m K) of tunnelling, which was calculated again with the walls' scattering added to the modes' widths. Of the heat in those grains, tunnelling aside, half is carried below 39 cm⁻¹ and nine tenths below 200, and the lowest three branches carry 74%. Tunnelling isn't calculated again for the mean values without four-phonon scattering and with one isotope of each element, but is held at 0.60 W/(m K).", "By the fitted force constants, the lowest optical mode at Γ is 70 cm⁻¹, moving the atoms mostly along c, with 85% of its kinetic energy on Sn (85% on Sn1) and 14% on O; and the lowest mode of the waves that double the cell, at q = (0, 1/2, 1), is 33 cm⁻¹, with 44% of its kinetic energy on O (16% on O1 and 12% on O4), 38% on Sn (28% on Sn2 and 10% on Sn1) and 18% on S. Under 40 cm⁻¹ the fit can be off by tens of cm⁻¹, and can hide a weak instability. A mode can be low because its atoms are heavy, so these shares needn't show which atom is held most loosely.", "At 600 K its phonons are strongly damped. Heat then also shifts their frequencies, which is left out, and can change the value by a third or more. The widths and the four-phonon share may be too high, and the conductivity too low, since the crystal has stiff bonds, with phonons up to 1297 cm⁻¹, and where such bonds swing, as in a molecular ion, this method can overstate four-phonon scattering.", "A separate calculation of its harmonic spectrum, by frozen waves, found no imaginary mode at its own wavevectors.", "The remaining notes are on the crystal's structure and ground state.", "The crystal's relaxation moved far from the starting structure.", "Learned potentials relaxed some other structures of this formula and put them higher, and DFT didn't calculate them, so one may still be lower."]}, "run_times": {"this_property": ["Drawing of randomly displaced supercells: 4 s on 4 vCPUs (AMD EPYC).", "r²SCAN+rVV10 single point, 52 runs: from 6 s (102 atoms, 2 k-points) to 72 s (136 atoms, 2×2×2 k-mesh) on 16 vCPUs, summing to 23 min.", "r²SCAN DFPT permittivity and Born charges with their ground state (34 atoms, 3×3×3 k-mesh, further k-points of its own for the field's response): 14 s on 16 vCPUs (AMD EPYC).", "phono3py and FourPhonon, phonon Boltzmann transport with three-phonon scattering and randomly sampled four-phonon processes, after a fit of force constants to given forces (34 atoms, 225 three-phonon q-points): 8.7 min on 16 vCPUs (AMD EPYC).", "Together these used 8.6 vCPU-hours."]}}